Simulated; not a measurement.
{"formula": "Ba4Cu3SnO9", "space_group": "Pm-3n", "property": "electric field gradients and quadrupole couplings", "method": {"name": "r²SCAN+U (U = 3 eV on Cu)", "program": "dft", "known_error": "In our tests on 74 crystals, none a known magnet or with a U, 83 quadrupole couplings lay typically 10% from the measured ones, but small ones can be far off, and in four salts with nearly degenerate d orbitals Fe's Mössbauer splittings were mostly 1.6 to 3 times too large."}, "notes": ["The gradients are for atoms at rest. Vzz is the tensor's principal value of largest size. A coupling is the size of eQVzz/h, for the isotope's tabulated quadrupole moment Q (Stone, IAEA, INDC(NDS)-0833, 2021). A site's number counts its element's sites in the structure's order.", "Spin–orbit coupling is left out, which can move the gradients at and beside Sn. In our tests it moved some heavy elements' by next to nothing, and Bi's in Bi₂Se₃ by over half.", "The gradients are those of the magnetic state, whose order, uneven filling of the orbitals or slight distortion can give a site a gradient or an asymmetry that the structure's symmetry forbids. Where it makes a site's atoms differ, the largest is given. An NQR line leaves out the hyperfine field of that order, which would split it.", "The remaining notes are on the crystal's structure and ground state.", "In our tests on ten oxides and oxychlorides of divalent Cu, the gap in r²SCAN with a U missed measured ones by 0.4 eV on average, and was from 1.0 too narrow to 0.4 too wide.", "r²SCAN+U can choose the wrong magnetic order, or give one to a crystal that really has none."], "caution": "The crystal's structure or ground state is in some doubt; see the notes after the results.", "structure": {"cell": {"a": 7.987}, "sites": [["Ba", "8e", 0.25, 0.25, 0.25], ["Cu", "6b", 0, 0.5, 0.5], ["Sn", "2a", 0, 0, 0], ["O", "6c", 0.25, 0, 0.5], ["O", "12f", 0.2591, 0, 0]], "relaxed_in": "r²SCAN+U (U = 3 eV on Cu)", "starting_structure": "a calculated one from the Materials Project"}, "values": {"sites": {"Ba": {"Vzz_1e21_V_per_m2": -11.3, "asymmetry": 0.01, "isotope": "137Ba", "quadrupole_coupling_size_MHz": 64.5, "highest_NQR_line_MHz": 32.2}, "Cu": {"Vzz_1e21_V_per_m2": -3.66, "asymmetry": 0.22, "Vzz_axis": "along ⟨100⟩", "isotope": "63Cu", "quadrupole_coupling_size_MHz": 19.5, "highest_NQR_line_MHz": 9.8}, "Sn": {"Vzz_1e21_V_per_m2": 0.091, "asymmetry": 0.02}, "O1": {"Vzz_1e21_V_per_m2": 11.9, "asymmetry": 0.0, "isotope": "17O", "quadrupole_coupling_size_MHz": 7.34, "highest_NQR_line_MHz": 2.2}, "O2": {"Vzz_1e21_V_per_m2": 11.4, "asymmetry": 0.27, "isotope": "17O", "quadrupole_coupling_size_MHz": 7.09, "highest_NQR_line_MHz": 2.1}}}, "ground_state": {"method": "r²SCAN+U", "program": "dft", "energy_above_hull_meV_per_atom": 35, "magnetic_order": "antiferromagnetic"}, "notes_on_the_results": {"notes": ["By Löwdin's projections, Cu's d orbitals hold 9.33 electrons, and dxy + dx²−y² − (dxz + dyz)/2 − dz² is −0.51, with z along the axis of Vzz. These counts move charge from anions to cations, so they compare only between sites with like neighbours, and to about 0.03 electron. A positive imbalance makes Vzz more positive, but uneven p orbitals, which aren't counted, often outweigh it.", "The remaining notes are on the crystal's structure and ground state.", "The electrons with a U may settle in several states, and this is the lowest that a search found in this cell."]}, "run_times": {"this_property": ["r²SCAN+U single point with electric field gradients (34 atoms, 5×5×5 k-mesh, spin-polarised): 81 s on 16 vCPUs (AMD EPYC).", "r²SCAN+U single point (34 atoms, 5×5×5 k-mesh, spin-polarised): 91 s on 16 vCPUs (AMD EPYC).", "Together these used 46 vCPU-minutes."]}}